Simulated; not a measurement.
{"formula": "YAuIn5", "space_group": "P4/mmm", "property": "Bader charges", "method": {"name": "r²SCAN, with Bader's analysis of the density", "program": "our DFT code", "known_error": "In our tests on over 100 crystals, our DFT code's and VASP's mean charges of an element differed by 0.01 e in the median, and by about 0.3 e at most, in perchlorates, where our DFT code's match a calculation with all the electrons."}, "notes": ["Sites are numbered by element in the order of the structure's list, and are given only where an element's atoms differ by 0.05 e or more.", "A Bader charge is not an oxidation state: in a salt it's usually smaller, and in an alloy it also counts how the atoms share the space.", "Our own script averages the atoms' charges, and gives any maximum of the density on a bond between two like atoms of a non-metal or metalloid to those atoms.", "Electrons between the atoms, as in an electride, count as an atom's unless the density has a maximum there.", "The values leave out spin–orbit coupling."], "values": {"mean_charges_e": {"Y": 1.5, "Au": -1.08, "In": -0.08}, "charges_of_unlike_sites_e": {"In1": -0.39, "In2": -0.01}, "mean_basin_volumes_Å3": {"Y": 17.3, "Au": 25.4, "In": 25.6}}, "structure": {"cell": {"a": 4.762, "c": 7.535}, "sites": [["Y", "1a", 0, 0, 0], ["Au", "1b", 0, 0, 0.5], ["In", "1c", 0.5, 0.5, 0], ["In", "4i", 0, 0.5, 0.2911]], "relaxed_in": "r²SCAN", "starting_structure": "a calculated one from the Alexandria database"}, "ground_state": {"method": "r²SCAN", "program": "our DFT code", "energy_above_hull_meV_per_atom": 67, "magnetic_order": "none"}, "run_times": {"this_property": ["Our DFT code, r²SCAN single point with Bader charges (7 atoms, 512 k-points): 16 s on 4 vCPUs (Intel Xeon)."]}}